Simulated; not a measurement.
{"series": "Core levels after adsorption of Ta(NMe2)5 on metals with adsorbed O", "what_changes": "the metal, with its usual cover of O", "about": "These values are gathered from the members' own records, and the series may have further members that aren't given here. A pair of members is compared in the methods that have both. The methods disagree on it if two put it in opposite orders, each by more than any stated margin, and it's otherwise too close to tell if one is within that margin. Signs are counted likewise. A percentage is null where the mean size is within the margin. Agreement between methods doesn't show that they're right.", "quantities": [{"quantity": "Ta 4f7/2 binding energy from the Fermi level, in eV", "methods_and_checks": ["Plane-wave PAW DFT in VASP 6.6.1, as the difference of total energies with and without a core hole, corrected on a surface for the hole's periodic images. Each functional takes the same structure, which r²SCAN+rVV10 in our DFT code relaxed, mostly from a learned potential's proposal. Each element's binding energies are tied to one measured line, so the functionals' agreement on their size shows little, and it's their changes between members that test them. The runs have a frozen core, and on our test molecules r²SCAN's 2p shifts of Al, Si, P and S were on average 6 to 7% larger than all-electron PySCF's, by up to 0.6 eV, and some metals' were off by as large a share or more. A small shift whose initial- and final-state parts nearly cancel can be off by a larger one. A member with unlike atoms of an element gives the sort that its note names. Unless the quantity names an element, that atom can be of another element from one member to the next, as the one that binds comes first. Outside metals each face has its own zero, its vacuum level, so a change of binding energy between faces includes that of their potentials, and spectra wouldn't show it as it stands. Members can differ in their site and coverage, and their own records have the known errors."], "members": [{"member": "Ru(0001), with a quarter layer of O in hcp hollows (2×2)", "note": "4f7/2 of Ta in Ta(NMe2)5, bonded to 5 N; its sort is unchecked against measurements", "r²SCAN": 24.53, "RPBE": 24.25, "PBEsol": 24.03}, {"member": "Ir(111), with a quarter layer of O in fcc hollows (2×2)", "note": "4f7/2 of Ta in Ta(NMe2)5, bonded to 5 N; its sort is unchecked against measurements", "r²SCAN": 24.42, "RPBE": 24.15, "PBEsol": 23.97}], "agreement": {"margin": 0.1, "all methods": {"on_each_member's_sign": {"agree": 2, "disagree": 0}, "on_each_pair's_order": {"agree": 0, "disagree": 0, "too_close_to_tell": 1}}, "RPBE against r²SCAN": {"on_each_member's_sign": {"agree": 2, "disagree": 0}, "on_each_pair's_order": {"agree": 0, "disagree": 0, "too_close_to_tell": 1}, "mean_difference": -0.275, "mean_absolute_difference_as_percent_of_the_mean_size": 1.1, "mean_absolute_difference_in_changes_between_members_as_percent_of_their_mean_size": 9.1}, "PBEsol against r²SCAN": {"on_each_member's_sign": {"agree": 2, "disagree": 0}, "on_each_pair's_order": {"agree": 0, "disagree": 0, "too_close_to_tell": 1}, "mean_difference": -0.475, "mean_absolute_difference_as_percent_of_the_mean_size": 1.9, "mean_absolute_difference_in_changes_between_members_as_percent_of_their_mean_size": 45.5}}}, {"quantity": "shift from free Ta(NMe2)5's Ta bonded to 5 N, in eV", "methods_and_checks": ["Plane-wave PAW DFT in VASP 6.6.1, as the difference of total energies with and without a core hole, corrected on a surface for the hole's periodic images. Each functional takes the same structure, which r²SCAN+rVV10 in our DFT code relaxed, mostly from a learned potential's proposal. Each element's binding energies are tied to one measured line, so the functionals' agreement on their size shows little, and it's their changes between members that test them. The runs have a frozen core, and on our test molecules r²SCAN's 2p shifts of Al, Si, P and S were on average 6 to 7% larger than all-electron PySCF's, by up to 0.6 eV, and some metals' were off by as large a share or more. A small shift whose initial- and final-state parts nearly cancel can be off by a larger one. A member with unlike atoms of an element gives the sort that its note names. Unless the quantity names an element, that atom can be of another element from one member to the next, as the one that binds comes first. Outside metals each face has its own zero, its vacuum level, so a change of binding energy between faces includes that of their potentials, and spectra wouldn't show it as it stands. Members can differ in their site and coverage, and their own records have the known errors."], "members": [{"member": "Ru(0001), with a quarter layer of O in hcp hollows (2×2)", "note": "4f7/2 of Ta in Ta(NMe2)5, bonded to 5 N; counted from free Ta(NMe2)5's Ta bonded to 5 N; its sort is unchecked against measurements", "r²SCAN": 0.37, "RPBE": 0.26, "PBEsol": 0.44}, {"member": "Ir(111), with a quarter layer of O in fcc hollows (2×2)", "note": "4f7/2 of Ta in Ta(NMe2)5, bonded to 5 N; counted from free Ta(NMe2)5's Ta bonded to 5 N; its sort is unchecked against measurements", "r²SCAN": 0.75, "RPBE": 0.62, "PBEsol": 0.81}], "agreement": {"margin": 0.1, "all methods": {"on_each_member's_sign": {"agree": 2, "disagree": 0}, "on_each_pair's_order": {"agree": 1, "disagree": 0}}, "RPBE against r²SCAN": {"on_each_member's_sign": {"agree": 2, "disagree": 0}, "on_each_pair's_order": {"agree": 1, "disagree": 0}, "mean_difference": -0.12, "mean_absolute_difference_as_percent_of_the_mean_size": 21.4, "mean_absolute_difference_in_changes_between_members_as_percent_of_their_mean_size": 5.3}, "PBEsol against r²SCAN": {"on_each_member's_sign": {"agree": 2, "disagree": 0}, "on_each_pair's_order": {"agree": 1, "disagree": 0}, "mean_difference": 0.065, "mean_absolute_difference_as_percent_of_the_mean_size": 11.6, "mean_absolute_difference_in_changes_between_members_as_percent_of_their_mean_size": 2.6}}}, {"quantity": "N 1s binding energy from the Fermi level, in eV", "methods_and_checks": ["Plane-wave PAW DFT in VASP 6.6.1, as the difference of total energies with and without a core hole, corrected on a surface for the hole's periodic images. Each functional takes the same structure, which r²SCAN+rVV10 in our DFT code relaxed, mostly from a learned potential's proposal. Each element's binding energies are tied to one measured line, so the functionals' agreement on their size shows little, and it's their changes between members that test them. The runs have a frozen core, and on our test molecules r²SCAN's 2p shifts of Al, Si, P and S were on average 6 to 7% larger than all-electron PySCF's, by up to 0.6 eV, and some metals' were off by as large a share or more. A small shift whose initial- and final-state parts nearly cancel can be off by a larger one. A member with unlike atoms of an element gives the sort that its note names. Unless the quantity names an element, that atom can be of another element from one member to the next, as the one that binds comes first. Outside metals each face has its own zero, its vacuum level, so a change of binding energy between faces includes that of their potentials, and spectra wouldn't show it as it stands. Members can differ in their site and coverage, and their own records have the known errors."], "members": [{"member": "Ru(0001), with a quarter layer of O in hcp hollows (2×2)", "note": "1s of N in Ta(NMe2)5, bonded to 2 C and Ta; its own record has a doubt; its sort is unchecked against measurements. With a hole in every cell the work function is under 2 eV, so the species probably draws too many electrons.", "r²SCAN": 397.83, "RPBE": 397.88, "PBEsol": 397.97}, {"member": "Ir(111), with a quarter layer of O in fcc hollows (2×2)", "note": "1s of N in Ta(NMe2)5, bonded to 2 C and Ta; the mean of 2 at 397.67 and 3 at 397.71 in r²SCAN; its own record has a doubt; its sort is unchecked against measurements. With a hole in every cell the work function is under 2 eV, so the species probably draws too many electrons.", "r²SCAN": 397.69, "RPBE": 397.76, "PBEsol": 397.91}], "agreement": {"margin": 0.1, "all methods": {"on_each_member's_sign": {"agree": 2, "disagree": 0}, "on_each_pair's_order": {"agree": 0, "disagree": 0, "too_close_to_tell": 1}}, "RPBE against r²SCAN": {"on_each_member's_sign": {"agree": 2, "disagree": 0}, "on_each_pair's_order": {"agree": 1, "disagree": 0}, "mean_difference": 0.06, "mean_absolute_difference_as_percent_of_the_mean_size": 0.0, "mean_absolute_difference_in_changes_between_members_as_percent_of_their_mean_size": 14.3}, "PBEsol against r²SCAN": {"on_each_member's_sign": {"agree": 2, "disagree": 0}, "on_each_pair's_order": {"agree": 0, "disagree": 0, "too_close_to_tell": 1}, "mean_difference": 0.18, "mean_absolute_difference_as_percent_of_the_mean_size": 0.0, "mean_absolute_difference_in_changes_between_members_as_percent_of_their_mean_size": 57.1}}}, {"quantity": "shift from free Ta(NMe2)5's N bonded to 2 C and Ta, in eV", "methods_and_checks": ["Plane-wave PAW DFT in VASP 6.6.1, as the difference of total energies with and without a core hole, corrected on a surface for the hole's periodic images. Each functional takes the same structure, which r²SCAN+rVV10 in our DFT code relaxed, mostly from a learned potential's proposal. Each element's binding energies are tied to one measured line, so the functionals' agreement on their size shows little, and it's their changes between members that test them. The runs have a frozen core, and on our test molecules r²SCAN's 2p shifts of Al, Si, P and S were on average 6 to 7% larger than all-electron PySCF's, by up to 0.6 eV, and some metals' were off by as large a share or more. A small shift whose initial- and final-state parts nearly cancel can be off by a larger one. A member with unlike atoms of an element gives the sort that its note names. Unless the quantity names an element, that atom can be of another element from one member to the next, as the one that binds comes first. Outside metals each face has its own zero, its vacuum level, so a change of binding energy between faces includes that of their potentials, and spectra wouldn't show it as it stands. Members can differ in their site and coverage, and their own records have the known errors."], "members": [{"member": "Ru(0001), with a quarter layer of O in hcp hollows (2×2)", "note": "1s of N in Ta(NMe2)5, bonded to 2 C and Ta; counted from free Ta(NMe2)5's N bonded to 2 C and Ta (the mean of 5 such atoms, at 402.88 eV in r²SCAN, which lie from 402.74 to 403.32); its own record has a doubt; its sort is unchecked against measurements. With a hole in every cell the work function is under 2 eV, so the species probably draws too many electrons.", "r²SCAN": 0.16, "RPBE": 0.07, "PBEsol": 0.22}, {"member": "Ir(111), with a quarter layer of O in fcc hollows (2×2)", "note": "1s of N in Ta(NMe2)5, bonded to 2 C and Ta; the mean of 2 at 0.57 and 3 at 0.49 in r²SCAN; counted from free Ta(NMe2)5's N bonded to 2 C and Ta (the mean of 2 such atoms, at 402.81 eV in r²SCAN) and free Ta(NMe2)5's N bonded to 2 C and Ta (the mean of 3 such atoms, at 402.93 eV in r²SCAN, which lie from 402.74 to 403.32); its own record has a doubt; its sort is unchecked against measurements. With a hole in every cell the work function is under 2 eV, so the species probably draws too many electrons.", "r²SCAN": 0.52, "RPBE": 0.4, "PBEsol": 0.59}], "agreement": {"margin": 0.1, "all methods": {"on_each_member's_sign": {"agree": 1, "disagree": 0, "too_close_to_tell": 1}, "on_each_pair's_order": {"agree": 1, "disagree": 0}}, "RPBE against r²SCAN": {"on_each_member's_sign": {"agree": 1, "disagree": 0, "too_close_to_tell": 1}, "on_each_pair's_order": {"agree": 1, "disagree": 0}, "mean_difference": -0.105, "mean_absolute_difference_as_percent_of_the_mean_size": 30.9, "mean_absolute_difference_in_changes_between_members_as_percent_of_their_mean_size": 8.3}, "PBEsol against r²SCAN": {"on_each_member's_sign": {"agree": 2, "disagree": 0}, "on_each_pair's_order": {"agree": 1, "disagree": 0}, "mean_difference": 0.065, "mean_absolute_difference_as_percent_of_the_mean_size": 19.1, "mean_absolute_difference_in_changes_between_members_as_percent_of_their_mean_size": 2.8}}}, {"quantity": "C 1s binding energy from the Fermi level, in eV", "methods_and_checks": ["Plane-wave PAW DFT in VASP 6.6.1, as the difference of total energies with and without a core hole, corrected on a surface for the hole's periodic images. Each functional takes the same structure, which r²SCAN+rVV10 in our DFT code relaxed, mostly from a learned potential's proposal. Each element's binding energies are tied to one measured line, so the functionals' agreement on their size shows little, and it's their changes between members that test them. The runs have a frozen core, and on our test molecules r²SCAN's 2p shifts of Al, Si, P and S were on average 6 to 7% larger than all-electron PySCF's, by up to 0.6 eV, and some metals' were off by as large a share or more. A small shift whose initial- and final-state parts nearly cancel can be off by a larger one. A member with unlike atoms of an element gives the sort that its note names. Unless the quantity names an element, that atom can be of another element from one member to the next, as the one that binds comes first. Outside metals each face has its own zero, its vacuum level, so a change of binding energy between faces includes that of their potentials, and spectra wouldn't show it as it stands. Members can differ in their site and coverage, and their own records have the known errors."], "members": [{"member": "Ru(0001), with a quarter layer of O in hcp hollows (2×2)", "note": "1s of C in Ta(NMe2)5, bonded to 3 H and N; its own record has a doubt; its sort is unchecked against measurements. With a hole in every cell the work function is under 2 eV, so the species probably draws too many electrons.", "r²SCAN": 285.61, "RPBE": 285.67, "PBEsol": 285.56}, {"member": "Ir(111), with a quarter layer of O in fcc hollows (2×2)", "note": "1s of C in Ta(NMe2)5, bonded to 3 H and N; the mean of 2 at 284.77 and 8 at 285.35 in r²SCAN; its sort is unchecked against measurements", "r²SCAN": 285.23, "RPBE": 285.29, "PBEsol": 285.24}], "agreement": {"margin": 0.1, "all methods": {"on_each_member's_sign": {"agree": 2, "disagree": 0}, "on_each_pair's_order": {"agree": 1, "disagree": 0}}, "RPBE against r²SCAN": {"on_each_member's_sign": {"agree": 2, "disagree": 0}, "on_each_pair's_order": {"agree": 1, "disagree": 0}, "mean_difference": 0.06, "mean_absolute_difference_as_percent_of_the_mean_size": 0.0, "mean_absolute_difference_in_changes_between_members_as_percent_of_their_mean_size": 0.0}, "PBEsol against r²SCAN": {"on_each_member's_sign": {"agree": 2, "disagree": 0}, "on_each_pair's_order": {"agree": 1, "disagree": 0}, "mean_difference": -0.02, "mean_absolute_difference_as_percent_of_the_mean_size": 0.0, "mean_absolute_difference_in_changes_between_members_as_percent_of_their_mean_size": 15.8}}}, {"quantity": "shift from free Ta(NMe2)5's C bonded to 3 H and N, in eV", "methods_and_checks": ["Plane-wave PAW DFT in VASP 6.6.1, as the difference of total energies with and without a core hole, corrected on a surface for the hole's periodic images. Each functional takes the same structure, which r²SCAN+rVV10 in our DFT code relaxed, mostly from a learned potential's proposal. Each element's binding energies are tied to one measured line, so the functionals' agreement on their size shows little, and it's their changes between members that test them. The runs have a frozen core, and on our test molecules r²SCAN's 2p shifts of Al, Si, P and S were on average 6 to 7% larger than all-electron PySCF's, by up to 0.6 eV, and some metals' were off by as large a share or more. A small shift whose initial- and final-state parts nearly cancel can be off by a larger one. A member with unlike atoms of an element gives the sort that its note names. Unless the quantity names an element, that atom can be of another element from one member to the next, as the one that binds comes first. Outside metals each face has its own zero, its vacuum level, so a change of binding energy between faces includes that of their potentials, and spectra wouldn't show it as it stands. Members can differ in their site and coverage, and their own records have the known errors."], "members": [{"member": "Ru(0001), with a quarter layer of O in hcp hollows (2×2)", "note": "1s of C in Ta(NMe2)5, bonded to 3 H and N; counted from free Ta(NMe2)5's C bonded to 3 H and N; its own record has a doubt; its sort is unchecked against measurements. With a hole in every cell the work function is under 2 eV, so the species probably draws too many electrons.", "r²SCAN": 0.15, "RPBE": 0.1, "PBEsol": 0.22}, {"member": "Ir(111), with a quarter layer of O in fcc hollows (2×2)", "note": "1s of C in Ta(NMe2)5, bonded to 3 H and N; the mean of 2 at -0.19 and 8 at 0.39 in r²SCAN; counted from free Ta(NMe2)5's C bonded to 3 H and N; its sort is unchecked against measurements", "r²SCAN": 0.27, "RPBE": 0.17, "PBEsol": 0.33}], "agreement": {"margin": 0.1, "all methods": {"on_each_member's_sign": {"agree": 1, "disagree": 0, "too_close_to_tell": 1}, "on_each_pair's_order": {"agree": 0, "disagree": 0, "too_close_to_tell": 1}}, "RPBE against r²SCAN": {"on_each_member's_sign": {"agree": 1, "disagree": 0, "too_close_to_tell": 1}, "on_each_pair's_order": {"agree": 0, "disagree": 0, "too_close_to_tell": 1}, "mean_difference": -0.075, "mean_absolute_difference_as_percent_of_the_mean_size": 35.7, "mean_absolute_difference_in_changes_between_members_as_percent_of_their_mean_size": 41.7}, "PBEsol against r²SCAN": {"on_each_member's_sign": {"agree": 2, "disagree": 0}, "on_each_pair's_order": {"agree": 1, "disagree": 0}, "mean_difference": 0.065, "mean_absolute_difference_as_percent_of_the_mean_size": 31.0, "mean_absolute_difference_in_changes_between_members_as_percent_of_their_mean_size": 8.3}}}, {"quantity": "shift from the substrate's own line, of a surface atom that the species has changed, in eV", "methods_and_checks": ["Plane-wave PAW DFT in VASP 6.6.1, as the difference of total energies with and without a core hole, corrected on a surface for the hole's periodic images. Each functional takes the same structure, which r²SCAN+rVV10 in our DFT code relaxed, mostly from a learned potential's proposal. Each element's binding energies are tied to one measured line, so the functionals' agreement on their size shows little, and it's their changes between members that test them. The runs have a frozen core, and on our test molecules r²SCAN's 2p shifts of Al, Si, P and S were on average 6 to 7% larger than all-electron PySCF's, by up to 0.6 eV, and some metals' were off by as large a share or more. A small shift whose initial- and final-state parts nearly cancel can be off by a larger one. A member with unlike atoms of an element gives the sort that its note names. Unless the quantity names an element, that atom can be of another element from one member to the next, as the one that binds comes first. Outside metals each face has its own zero, its vacuum level, so a change of binding energy between faces includes that of their potentials, and spectra wouldn't show it as it stands. Members can differ in their site and coverage, and their own records have the known errors."], "members": [{"member": "Ru(0001), with a quarter layer of O in hcp hollows (2×2)", "note": "3d5/2 of surface Ru bonded to H and 9 Ru; its sort is unchecked against measurements", "r²SCAN": -0.44, "RPBE": -0.42, "PBEsol": -0.39}, {"member": "Ir(111), with a quarter layer of O in fcc hollows (2×2)", "note": "4f7/2 of surface Ir bonded to H and 9 Ir; its sort is unchecked against measurements", "r²SCAN": -0.52, "RPBE": -0.51, "PBEsol": -0.49}], "agreement": {"margin": 0.1, "all methods": {"on_each_member's_sign": {"agree": 2, "disagree": 0}, "on_each_pair's_order": {"agree": 0, "disagree": 0, "too_close_to_tell": 1}}, "RPBE against r²SCAN": {"on_each_member's_sign": {"agree": 2, "disagree": 0}, "on_each_pair's_order": {"agree": 0, "disagree": 0, "too_close_to_tell": 1}, "mean_difference": 0.015, "mean_absolute_difference_as_percent_of_the_mean_size": 3.1, "mean_absolute_difference_in_changes_between_members_as_percent_of_their_mean_size": null}, "PBEsol against r²SCAN": {"on_each_member's_sign": {"agree": 2, "disagree": 0}, "on_each_pair's_order": {"agree": 0, "disagree": 0, "too_close_to_tell": 1}, "mean_difference": 0.04, "mean_absolute_difference_as_percent_of_the_mean_size": 8.3, "mean_absolute_difference_in_changes_between_members_as_percent_of_their_mean_size": null}}}]}